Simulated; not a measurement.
{"formula": "Mo2Rh3Zn", "space_group": "P4/mmm", "property": "electric field gradients and quadrupole couplings", "method": {"name": "r²SCAN", "program": "dft", "known_error": "In our tests on 74 crystals, 83 quadrupole couplings of various elements lay typically 10% from the measured ones, and within 25% four times in five, though small ones can be far off."}, "notes": ["The gradients are for atoms at rest. Vzz is the tensor's principal value of largest size. A coupling is the size of eQVzz/h, for the isotope's tabulated quadrupole moment Q (Stone, IAEA, INDC(NDS)-0833, 2021). A site's number counts its element's sites in the structure's order."], "caution": "Some of these results are doubtful; see the notes after them.", "values": {"sites": {"Mo": {"Vzz_1e21_V_per_m2": 1.71, "asymmetry": 0.0, "isotope": "95Mo", "quadrupole_coupling_size_MHz": 0.908, "highest_NQR_line_MHz": 0.272}, "Rh1": {"Vzz_1e21_V_per_m2": 0.47, "asymmetry": 0.0}, "Rh2": {"Vzz_1e21_V_per_m2": 4.2, "asymmetry": 0.0}, "Zn": {"Vzz_1e21_V_per_m2": 0.01}}}, "structure": {"cell": {"a": 2.775, "c": 10.999}, "sites": [["Mo", "2g", 0, 0, 0.1751], ["Rh", "1c", 0.5, 0.5, 0], ["Rh", "2h", 0.5, 0.5, 0.3407], ["Zn", "1b", 0, 0, 0.5]], "relaxed_in": "r²SCAN", "starting_structure": "a calculated one from the Alexandria database"}, "ground_state": {"method": "r²SCAN", "program": "dft", "energy_above_hull_meV_per_atom": 6, "magnetic_order": "none"}, "notes_on_the_results": {"notes": ["At Zn, a coarser mesh of k-points changes the gradient by 104%.", "At Mo, Rh1 and Rh2, a coarser mesh of k-points may change the gradient by up to a quarter, or by 0.04 × 10²¹ V/m² where it is small.", "At Zn the asymmetry comes out as 0.00, with Vzz along c, and 67Zn's coupling and highest NQR line as 0.036 and 0.011 MHz. Only Vzz is given as a value, and it shows only that the gradient is near zero, since in a metal so small a one may be mostly the k-mesh's noise."]}, "run_times": {"this_property": ["r²SCAN single point with electric field gradients (6 atoms, 4,410 k-points): 12 s on 16 vCPUs (AMD EPYC).", "r²SCAN single point with electric field gradients (6 atoms, 2,048 k-points): 21 s on 4 vCPUs (AMD EPYC).", "Together these used 4.6 vCPU-minutes."]}}